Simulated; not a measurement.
{"formula": "Ni(NO3)3", "space_group": "Ima2", "property": "lattice thermal conductivity", "of": {"temperature_K": 600}, "method": {"name": "the phonons' Boltzmann equation with three-phonon, four-phonon and isotope scattering but none by electrons or spins, and wave-like tunnelling between branches, on forces from r²SCAN+U", "program": "The DFT code, phono3py 4.13 and FourPhonon 1.3, with our own scripts for the force constants", "known_error": "In our tests near 300 K, some in PBEsol, crystals that were too anharmonic for this method or had imaginary modes came out at 0.3 to 4 times the measured value."}, "notes": ["The crystal is taken as perfectly ordered, and any mixing of its elements on one kind of site, as in a solid solution, would usually lower the conductivity, and greatly if their masses differ widely.", "The forces are those of the ferromagnetic state that was calculated, at 0 K. Heat that the spins carry is left out, and so is their scattering of phonons. That scattering would lower the lattice's part, above all where the spins are disordered. In r²SCAN+U the crystal has no gap, or one of under 0.1 eV. Heat that electrons carry, which is most of a good metal's, is left out, and so is their scattering of phonons. In our test, InAs, InSb and black phosphorus, whose calculated gaps are under 0.1 eV, came within 13% of their measured conductivities. Cu, TiC and θ-TaN came within 15% of the lattice's part in published calculations that have that scattering, but W was 4 times as high. Al was about 2 to 3.5 times as high as published even without it. TiN, HfN, TaC and NbC, which were checked for their high values, were 4 to 9 times as high as published lattice parts.", "An element's sites are numbered in the order in which the structure lists them.", "The supercells' electrons are smeared by 0.2 eV, which weakens any anomaly that comes from the Fermi surface.", "Wavevectors q are in the reciprocal axes of the conventional cell.", "The remaining notes are on the crystal's structure and ground state.", "r²SCAN+U can choose the wrong magnetic order, or give one to a crystal that really has none."], "caution": "Some of these results are doubtful; see the notes after them.", "values": {"conductivity_W_per_m_K": null}, "structure": {"cell": {"a": 11.747, "b": 8.186, "c": 8.562}, "sites": [["Ni", "4a", 0, 0, 0], ["N", "4b", 0.25, 0.0018, 0.0025], ["N", "8c", 0.0023, 0.7234, 0.2304], ["O", "4b", 0.25, 0.6445, 0.515], ["O", "8c", 0.0449, 0.6445, 0.6807], ["O", "8c", 0.0471, 0.6792, 0.3593], ["O", "8c", 0.0711, 0.1472, 0.6645], ["O", "8c", 0.1598, 0.0878, 0.9957]], "relaxed_in": "r²SCAN+U (U = 2.4 eV on Ni)", "starting_structure": "a calculated one from the Alexandria database"}, "ground_state": {"method": "r²SCAN+U", "program": "dft", "energy_above_hull_meV_per_atom": 51, "magnetic_order": "ferromagnetic"}, "notes_on_the_results": {"notes": ["The conductivity isn't settled, since at 600 K the calculated widths of its phonons are on average 61.0% of their frequencies, counting none as over 100%, and we trust this perturbation theory only up to 8%. Without four-phonon scattering, whose calculated rates are unsure once they are so high, the mean width would be 9.9%. The fitted force constants give no imaginary phonon.", "The solution itself came to 1.83 W/(m K), as a mean over directions. That and the figures below may be far off, and count as no values. In our tests, crystals that were too anharmonic mostly came out at 0.4 to 0.9 times their measured conductivities, but CuI at 4 times. The force constants were fitted to the forces in 70 randomly displaced supercells, without the long-range forces of Born charges, which need a gap.", "By direction, the solution came to 1.92 W/(m K) along a, 2.35 along b and 1.22 along c.", "The heat capacity is 2.16 MJ/(m³ K). In displacements as large as classical thermal motion's, the cubic forces are 20% of the harmonic ones. The strongest bonds set that figure, which says little of a loosely held atom. Over all the modes, most of which carry little heat, the phonons' widths are on average 61.0% of their frequencies, and would be 9.9% without four-phonon scattering. Four-phonon collisions make 56% of the scattering of those that carry the heat.", "Half of the heat is carried by phonons below 320 cm⁻¹, and nine tenths below 374, in a spectrum that reaches 1486 and whose widest gap runs from 397 to 683. Half is carried by free paths of over 0.21 nm, in modes that hold 3.0% of the heat capacity. Half is carried by phonons that are faster than 2.6 km/s, and half by those that live longer than 0.07 ps. These medians follow whichever modes still carry the heat, so more scattering can raise them.", "By frequency, in steps of 50 cm⁻¹ from zero, the shares of the heat are 16, 3, 2, 3, 9, 4, 40 and 20%, with 4% above 400. By branch, counted from the lowest at each wavevector, the first 6 carry 8, 5, 2, 0, 0 and 0%, and the other 72 together 83%.", "These are the 8 modes with the largest shares of the heat on this mesh of 250 wavevectors, each with its number of equivalent wavevectors, its frequency, speed and lifetime, and their joint share: branch 2 at q = (1/5, 0, 0), ×2, 12 cm⁻¹, 2.0 km/s, 3.3 ps, 3.6%; branch 1 at q = (1/5, 0, 0), ×2, 3 cm⁻¹, 1.6 km/s, 4.8 ps, 3.4%; branch 38 at q = (3/5, 1/5, 1/5), ×8, 339 cm⁻¹, 3.6 km/s, 0.10 ps, 1.1%; branch 3 at q = (1/5, 0, 0), ×2, 32 cm⁻¹, 5.1 km/s, 0.16 ps, 1.1%; branch 37 at q = (1/5, 1/5, 2/5), ×8, 309 cm⁻¹, 3.5 km/s, 0.10 ps, 1.1%; branch 39 at q = (1/5, 1/5, 2/5), ×8, 347 cm⁻¹, 3.9 km/s, 0.07 ps, 1.0%; branch 39 at q = (1/5, 1/5, 3/5), ×8, 348 cm⁻¹, 3.7 km/s, 0.08 ps, 1.0%; branch 39 at q = (2/5, 2/5, 2/5), ×8, 344 cm⁻¹, 3.7 km/s, 0.08 ps, 0.9%. The modes nearest Γ also stand for the longer waves that the mesh misses, so their shares, and those of the lowest frequencies, depend on the mesh. The four-phonon rates are sampled at random, so the lifetime and share of a mode that is scattered mostly that way can be far off.", "It would be 18% higher without four-phonon scattering, the same with one isotope of each element, and the same by relaxation times, which treat every collision as resisting the flow. Tunnelling between modes gives 98% of it, or 1.8 W/(m K), which is left out of the shares of the heat above. In grains of 100 nm, whose walls scatter every phonon, it is 1.83 W/(m K), or 100% as much. That includes 1.8 W/(m K) of tunnelling, which was calculated again with the walls' scattering added to the modes' widths. Of the heat in those grains, tunnelling aside, half is carried below 321 cm⁻¹ and nine tenths below 374, and the lowest three branches carry 15%. With tunnelling, the conductivity within such a grain is 1.92 W/(m K) along a, 2.35 along b and 1.22 along c. Tunnelling isn't calculated again for the mean values without four-phonon scattering and with one isotope of each element, but is held at 1.8 W/(m K).", "By the fitted force constants, the lowest optical mode at Γ is 42 cm⁻¹, with 89% of its kinetic energy on O (72% on O4 and 13% on O5) and 11% on N; and the lowest mode of the waves that double the cell, at q = (0, 1/2, 1/2), is 18 cm⁻¹, with 64% of its kinetic energy on O (15% on O4 and 15% on O2), 23% on Ni and 13% on N. Under 40 cm⁻¹ the fit can be off by tens of cm⁻¹, and can hide a weak instability. A mode can be low because its atoms are heavy, so these shares needn't show which atom is held most loosely.", "At 600 K its phonons are strongly damped. Heat then also shifts their frequencies, which is left out, and can change the value by a third or more. The widths and the four-phonon share may be too high, and the conductivity too low, since the crystal has stiff bonds, with phonons up to 1486 cm⁻¹, and where such bonds swing, as in a molecular ion, this method can overstate four-phonon scattering.", "In its harmonic spectrum, by frozen waves, a mode at Γ or on the zone's boundary is too soft, beside the calculation's noise, to be sure of its frequency or that it's real.", "The remaining notes are on the crystal's structure and ground state.", "The crystal's relaxation began in space group Cc with 26 atoms in the primitive cell, and ended within 0.03 Å of the higher symmetry of space group Ima2.", "The crystal comes out as a metal with its U, which suits insulators: a U favours moments, and an order of charges or orbitals that would open a gap can be missed."]}, "run_times": {"this_property": ["Drawing of randomly displaced supercells: 3 s on 4 vCPUs (Intel Xeon).", "r²SCAN+U single point, 74 runs (spin-polarised): from 72 s (78 atoms, 18 k-points) to 9.1 min (130 atoms, 3×3×3 k-mesh) on 16 vCPUs, summing to 4.2 h.", "phono3py and FourPhonon, phonon Boltzmann transport with three-phonon scattering and randomly sampled four-phonon processes, after a fit of force constants to given forces (26 atoms, 250 three-phonon q-points): 5.4 min on 16 vCPUs (AMD EPYC).", "Together these used 69 vCPU-hours."]}}